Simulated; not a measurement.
{"formula": "Mg4RhIrSn2", "space_group": "P-6m2", "property": "orbital make-up of the electronic states", "method": {"name": "r²SCAN, with Löwdin's projections of the states", "program": "our DFT code", "known_error": "In our tests on 61 crystals, our DFT code and VASP agreed within 0.05 eV on a centre and 1 point on a share nine times in ten, but another choice of orbitals often changes a share by 10 to 60% of itself, and typically moves a centre by 0.1 eV, or by 0.3 for an early metal's d and 0.7 for a metal's p."}, "notes": ["Our DFT code projects the states on free atoms' orbitals, made orthogonal by Löwdin's method, and our own script averages over energy, so counts and shares are approximate.", "A shell's centre is the mean energy of the middle 80% of its filled states, over all its element's atoms, and its marks are the means around their 10% and 90% points. Its count includes its share of the bonds, so a formally empty shell has one too.", "Energies are from the Fermi level, and states are counted down to −12 eV, or −17 for Sn 5s and Sn 5p. A shell may have gaps between its marks, so its centre is a mean and needn't be a level. Weight in a distant band can pull a mark far out, and the centre too.", "Densities of states are of both spins, and are converged to about 5%, except beside narrow peaks and in dips. Those at the Fermi level are averaged over about 0.1 eV, so beside a steep edge they take in its tail.", "The rest of the states lies in shells that aren't named, such as most elements' outer s, or in no orbital, as between the atoms. Most metals' empty p shells aren't projected on, so their neighbours' counts and shares take in part of that weight.", "These states are calculated without spin–orbit coupling, which would split Ir 5d and Sn 5p."], "values": {"filled_shells": {"Rh 4d": {"electrons_per_atom": 8.8, "centre_eV": -2.31, "lower_mark_eV": -3.8, "upper_mark_eV": -1.0}, "Ir 5d": {"electrons_per_atom": 8.5, "centre_eV": -2.52, "lower_mark_eV": -4.2, "upper_mark_eV": -1.1}, "Sn 5s": {"electrons_per_atom": 1.6, "centre_eV": -7.89, "lower_mark_eV": -9.3, "upper_mark_eV": -3.4}, "Sn 5p": {"electrons_per_atom": 3.4, "centre_eV": -3.12, "lower_mark_eV": -5.3, "upper_mark_eV": -0.5}}, "states_at_the_fermi_level_per_eV_per_atom": 0.35, "mean_states_per_eV_per_atom_in_ranges_from_the_fermi_level": {"−1.5 to 0 eV": 0.54, "−0.3 to 0 eV": 0.52, "0 to 0.3 eV": 0.26, "0 to 1.5 eV": 0.21}, "shares_at_the_fermi_level_percent": {"Sn 5p": 37, "Rh 4d": 15, "Ir 5d": 14, "Sn 5s": 3, "the rest": 32}, "states_at_the_fermi_level_per_eV_per_atom_of_its_element": {"Rh 4d": 0.41, "Ir 5d": 0.39, "Sn 5s": 0.037, "Sn 5p": 0.51}}, "structure": {"cell": {"a": 4.531, "c": 8.628}, "sites": [["Mg", "2g", 0, 0, 0.327], ["Mg", "2h", "1/3", "2/3", 0.1745], ["Rh", "1a", 0, 0, 0], ["Ir", "1d", "1/3", "2/3", 0.5], ["Sn", "1e", "2/3", "1/3", 0], ["Sn", "1f", "2/3", "1/3", 0.5]], "relaxed_in": "r²SCAN", "starting_structure": "a calculated one from the Open Quantum Materials Database"}, "ground_state": {"method": "r²SCAN", "program": "our DFT code", "energy_above_hull_meV_per_atom": 0, "magnetic_order": "none"}, "notes_on_the_results": {"notes": ["Within 1.5 eV of the Fermi level the density of states, per eV and atom and averaged over about 0.1 eV, is highest (0.66) at −1.25 eV. Within 1.5 eV of the Fermi level it is lowest (0.17) at +0.40 eV."]}, "run_times": {"this_property": ["Our DFT code, r²SCAN single point with density of states (8 atoms, 324 k-points, 2,312-point k-mesh for the density of states): 60 s on 4 vCPUs (AMD EPYC)."]}}